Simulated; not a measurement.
{"formula": "BaZrO3", "space_group": "Pm-3m", "property": "core-level shift in X-ray photoemission", "of": {"line": "Ba 3d", "reference": "barium, in space group 229"}, "method": {"name": "r²SCAN without spin–orbit coupling, with a core electron taken out of one atom in a supercell of 40 atoms, and the valence electrons relaxed (ΔSCF). Our own script subtracts the reference crystal's result", "program": "VASP 6.6.1, with our DFT code and pydefect 0.10.1 for a charged supercell's images", "known_error": "In our tests on 16 lines of oxides with a gap, 11 shifts were 0.4 to 1.5 eV above the measured ones, by 1.1 on average, and the others, which were Ti's and those of the narrow-gap Bi₂O₂Se, were up to 0.8 below them."}, "notes": ["The hole leaves the supercell charged. The screening part includes a correction of +0.54 eV for its periodic images, with the electrons' permittivity of 4.5 that our DFT code gives in r²SCAN.", "Counted from the valence band's top, as the known error's measurements of such crystals are too, a shift tells as much of that top as of the atom's charge. Counted from the Fermi level, as most spectra are, the line would lie higher by up to that top's real distance from the conduction band. The top is r²SCAN's, whose error differs between kinds of state, so a small shift between two crystals with unlike tops may be the functional's.", "A positive shift is a higher binding energy than the reference's. The initial-state part is from the level's depth in the ground state, and the screening part is positive where the hole is screened less well than in the reference. Satellites, vibrations and surfaces are left out.", "The level's depth is from the crystal's own cell, and the screening part from two runs of the supercell with the same settings, with the hole and without. There the hole's atom is a species of its own, and the others may have softer PAW files.", "The reference was calculated at its measured structure.", "The remaining notes are on the crystal's structure and ground state.", "The gap in r²SCAN is typically 20 to 30% too narrow, by our tests."], "values": {"binding_energy_from_the_valence_band_top_eV": 778.13, "binding_energy_shift_eV": -2.37, "initial_state_part_eV": -4.19, "screening_part_eV": 1.83, "counted_from": "the valence band's top", "reference_counted_from": "the Fermi level"}, "structure": {"cell": {"a": 4.205}, "sites": [["Ba", "1a", 0, 0, 0], ["Zr", "1b", 0.5, 0.5, 0.5], ["O", "3c", 0, 0.5, 0.5]], "relaxed_in": "r²SCAN", "starting_structure": "a measured one from the Crystallography Open Database"}, "ground_state": {"method": "r²SCAN", "program": "our DFT code", "energy_above_hull_meV_per_atom": 0, "magnetic_order": "none"}, "run_times": {"this_property": ["Our DFT code, r²SCAN DFPT permittivity and Born charges with their ground state (5 atoms, 128 k-points, 128-point k-mesh for the density and further k-points of its own for the field's response): 9 s on 4 vCPUs (Intel Xeon).", "pydefect, image-charge correction: 2 s on 4 vCPUs (AMD EPYC).", "Its runs, timed or not, include those on its reference."]}}